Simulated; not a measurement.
{"formula": "GaI2Cl", "space_group": "P-1", "property": "refractive index and optical absorption", "method": {"name": "r²SCAN+rVV10 by independent particles, moved to HSE06's gap, without excitons, local fields, phonons or spin–orbit coupling", "program": "dft", "known_error": "In our tests on three crystals of molecules or rare-gas atoms the refractive index was 6 to 9% too high, partly because their relaxed cells are denser than the measured ones."}, "notes": ["If p, d or f levels of I form a band edge, spin–orbit coupling mixes them, which can brighten a weak or forbidden transition, though not one that parity forbids, and can shrink the spread between polarisations.", "The onsets rest on HSE06's gap, which is too narrow in such crystals, and leave out excitons, which lower a real edge and so take back much of that error, or reverse it. In our two tests, that gap lay 0.3 and 0.4 eV above the measured edge of absorption.", "The remaining notes are on the crystal's structure and ground state.", "In a crystal of molecules, the gap in r²SCAN+rVV10 was typically 35 to 45% narrower than by G₀W₀ in our tests.", "With spin–orbit coupling a gap in r²SCAN+rVV10 is usually too narrow, so it needn't be nearer the real one than the gap without."], "caution": "Some of these results are doubtful; see the notes after them.", "structure": {"cell": {"a": 7.324, "b": 7.965, "c": 7.396, "alpha": 59.33, "beta": 60.49, "gamma": 56.86}, "sites": [["Ga", "2i", 0.0186, 0.3602, 0.3591], ["I", "2i", 0.1499, 0.6699, 0.2169], ["I", "2i", 0.339, 0.0231, 0.3073], ["Cl", "2i", 0.2626, 0.5049, 0.7626]], "relaxed_in": "r²SCAN+rVV10", "starting_structure": "a calculated one from the Open Quantum Materials Database"}, "values": {"refractive_index_at_long_wavelengths": 1.98, "electronic_permittivity": 3.94, "refractive_index_at_589_nm": 2.06, "refractive_index_at_589_nm_by_polarisation": {"at 37° from a": 1.96, "at 55° from a": 2.02, "at 27° from b": 2.19}, "birefringence_at_long_wavelengths": 0.187, "birefringence_at_589_nm": 0.23, "abbe_number": 17, "onset_of_direct_absorption_at_1_per_μm_eV": 3.33, "onset_above_band_gap_eV": 0.12, "onset_of_direct_absorption_at_10_per_μm_eV": 4.13, "direct_absorption_at_589_nm_per_μm": 0, "efficiency_of_an_ideal_solar_cell_0.5_μm_thick_by_direct_absorption_percent": 2.0}, "ground_state": {"method": "r²SCAN+rVV10", "program": "dft", "energy_above_hull_meV_per_atom": 9, "magnetic_order": "none"}, "notes_on_the_results": {"notes": ["Every transition is moved up by 0.68 eV, which makes the least direct gap 3.24 eV, as in HSE06. The band gap in HSE06 is 3.20 eV, and without phonons nothing is absorbed between the two.", "The transition across r²SCAN+rVV10's least direct gap, at Γ, is forbidden or nearly so: its Kane energy 2|p|²/m is under 0.01 eV. The first transition at that point whose mean Kane energy is 1 eV or more lies 0.66 eV higher.", "Some polarisation reaches 1 per μm at 3.31 eV, and at 3.98 eV all of them do, a spread of 0.67 eV. The first polarisation lies at 19° from b and the last at 48° from a, 87° apart.", "Up to 10 eV, the mean ε₂, smoothed by 0.1 eV, has peaks of 3.3 at 5.5 eV and 5.3 at 7.7 eV.", "Spin–orbit coupling, which is left out, narrows the least direct gap by 0.23 eV, and may move the onsets by as much.", "The remaining notes are on the crystal's structure and ground state.", "The crystal's relaxation moved far from the starting structure."]}, "run_times": {"this_property": ["HSE06 single point with band energies (8 atoms, 36 k-points, bands at 8 k-points): 10 s on 16 vCPUs (AMD EPYC).", "r²SCAN+rVV10 single point with independent-particle optics (8 atoms, 4×4×4 k-mesh, 105 bands, k·p interpolation between the k-points): 27 s on 4 vCPUs (AMD EPYC).", "r²SCAN+rVV10 single point with independent-particle optics (8 atoms, 4×4×4 k-mesh, 1 k-point for the optics, 21 empty bands): 19 s on 4 vCPUs (AMD EPYC).", "Together these used 5.7 vCPU-minutes."]}}